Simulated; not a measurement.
{"formula": "Zr4IrGa", "space_group": "I422", "property": "orbital make-up of the electronic states", "method": {"name": "r²SCAN, with Löwdin's projections of the states", "program": "our DFT code", "known_error": "In our tests on 61 crystals, our DFT code and VASP agreed within 0.05 eV on a centre and 1 point on a share nine times in ten, but another choice of orbitals often changes a share by 10 to 60% of itself, and typically moves a centre by 0.1 eV, or by 0.3 for an early metal's d and 0.7 for a metal's p."}, "notes": ["Our DFT code projects the states on free atoms' orbitals, made orthogonal by Löwdin's method, and our own script averages over energy, so counts and shares are approximate.", "A shell's centre is the mean energy of the middle 80% of its filled states, over all its element's atoms, and its marks are the means around their 10% and 90% points. Its count includes its share of the bonds, so a formally empty shell has one too.", "Energies are from the Fermi level, and states are counted down to −12 eV, or −17 for Zr 4d, Ga 4s and Ga 4p. A shell may have gaps between its marks, so its centre is a mean and needn't be a level. Weight in a distant band can pull a mark far out, and the centre too.", "Densities of states are of both spins, and are converged to about 5%, except beside narrow peaks and in dips. Those at the Fermi level are averaged over about 0.1 eV, so beside a steep edge they take in its tail.", "The rest of the states lies in shells that aren't named, such as most elements' outer s, or in no orbital, as between the atoms. Most metals' empty p shells aren't projected on, so their neighbours' counts and shares take in part of that weight.", "These states are calculated without spin–orbit coupling, which would split Ir 5d."], "caution": "The crystal's structure or ground state is in some doubt; see the notes after the results.", "values": {"filled_shells": {"Zr 4d": {"electrons_per_atom": 3.0, "centre_eV": -1.52, "lower_mark_eV": -4.1, "upper_mark_eV": -0.3}, "Ir 5d": {"electrons_per_atom": 8.0, "centre_eV": -3.28, "lower_mark_eV": -4.1, "upper_mark_eV": -1.5}, "Ga 4s": {"electrons_per_atom": 1.1, "centre_eV": -6.93, "lower_mark_eV": -8.0, "upper_mark_eV": -2.7}, "Ga 4p": {"electrons_per_atom": 2.5, "centre_eV": -2.45, "lower_mark_eV": -4.7, "upper_mark_eV": -0.6}}, "states_at_the_fermi_level_per_eV_per_atom": 0.72, "mean_states_per_eV_per_atom_in_ranges_from_the_fermi_level": {"−1.5 to 0 eV": 1.12, "−0.3 to 0 eV": 0.94, "0 to 0.3 eV": 0.8, "0 to 1.5 eV": 0.78}, "shares_at_the_fermi_level_percent": {"Zr 4d": 76, "Ir 5d": 8, "Ga 4p": 4, "Ga 4s": 1, "the rest": 11}, "states_at_the_fermi_level_per_eV_per_atom_of_its_element": {"Zr 4d": 0.82, "Ir 5d": 0.36, "Ga 4s": 0.044, "Ga 4p": 0.16}}, "structure": {"cell": {"a": 6.669, "c": 5.409}, "sites": [["Zr", "8j", 0.1602, 0.6602, 0.25], ["Ir", "2a", 0, 0, 0], ["Ga", "2b", 0, 0, 0.5]], "relaxed_in": "r²SCAN", "starting_structure": "a calculated one from the Alexandria database"}, "ground_state": {"method": "r²SCAN", "program": "our DFT code", "energy_above_hull_meV_per_atom": 53, "magnetic_order": "none"}, "notes_on_the_results": {"notes": ["Within 1.5 eV of the Fermi level the density of states, per eV and atom and averaged over about 0.1 eV, is highest (1.73) at −0.55 eV. It stays above half of that from −1.13 to −0.12 eV. Within 1.5 eV of the Fermi level it is lowest (0.37) at +1.20 eV.", "The remaining notes are on the crystal's structure and ground state.", "Another structure of this formula, one from Alexandria in space group P4/mcc, lies 11 meV per atom below the crystal."]}, "run_times": {"this_property": ["Our DFT code, r²SCAN single point with density of states (6 atoms, 9×9×9 k-mesh, 16×16×16 k-mesh for the density of states): 46 s on 16 vCPUs (Intel Xeon)."]}}